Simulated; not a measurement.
{"formula": "Ca2Pd3Si5", "space_group": "Ibam", "property": "relaxed structure and formation energy", "method": {"name": "r²SCAN", "program": "dft", "known_error": "On alloys and other crystals with few anions or none in our tests, it missed measured formation enthalpies by 0.05 eV per atom and volumes by 1.5% on average. Its competing phases and elements may have used any of our builds. Put on one zero, their energies agreed within 0.13 meV per atom in nine of ten, but about one magnetic run in fifty ended in another state."}, "notes": ["A learned potential took the relaxation's first steps, and DFT finished it. No distortion of lower symmetry was looked for, except any that an order of spins or orbitals brings, so the crystal may be unstable against one.", "The hull is built from a list of measured and predicted phases of these elements, in the same method. Most of those were relaxed by a learned potential and then loosely by DFT, which in a few left the potential's cell as it was.", "In our tests the cohesive energies of 22 transition metals missed by 0.4 eV per atom on average, and a compound carries its elements' errors in proportion.", "The states at the Fermi level are averaged over about 0.1 eV.", "A label such as Pd1 counts that element's sites, in the structure's order.", "The formation energy is relative to fcc Ca, fcc Pd (ferromagnetic in r²SCAN, unlike the real metal; the moments lower that metal by about 10 meV per Pd atom) and diamond Si.", "Our list of phases has no other structure of this formula, so none was compared."], "structure": {"cell": {"a": 10.047, "b": 11.812, "c": 5.805}, "sites": [["Ca", "8j", 0.2347, 0.3714, 0], ["Pd", "4a", 0, 0, 0.25], ["Pd", "8j", 0.1123, 0.6376, 0], ["Si", "4b", 0.5, 0, 0.25], ["Si", "8g", 0, 0.2248, 0.25], ["Si", "8j", 0.15, 0.1133, 0]], "relaxed_in": "r²SCAN", "before_relaxation": {"source": "a calculated one from the Open Quantum Materials Database", "space_group": "Ibam", "cell": {"a": 10.07, "b": 11.885, "c": 5.821}, "sites": [["Ca", "8j", 0.2348, 0.3711, 0], ["Pd", "4a", 0, 0, 0.25], ["Pd", "8j", 0.1117, 0.638, 0], ["Si", "4b", 0.5, 0, 0.25], ["Si", "8g", 0, 0.2238, 0.25], ["Si", "8j", 0.151, 0.1132, 0]]}}, "values": {"formation_energy_eV_per_atom": -0.681, "energy_above_hull_meV_per_atom": 9, "cohesive_energy_eV_per_atom": 4.66, "band_gap_eV": 0.0, "states_at_fermi_level_per_eV_per_atom": 0.3, "unenhanced_sommerfeld_coefficient_mJ_per_K2_per_mol_of_atoms": 0.71, "density_g_per_cm3": 5.2, "volume_Å3_per_atom": 17.22, "magnetic_order": "none", "dimensions_of_bonding": 3, "is_polar": false, "nearest_neighbours_Å": {"Pd–Si": 2.41, "Ca–Si": 3.08}, "neighbours": {"Ca": "10 Si at 3.08 to 3.27 Å and 7 Pd at 3.15 to 3.49 Å", "Pd1": "6 Si (4 at 2.48 and 2 at 2.66 Å), 2 Pd at 2.90 Å and 4 Ca at 3.39 Å", "Pd2": "5 Si (1 at 2.41 and 4 at 2.45 Å) and 4 Ca (2 at 3.15, 1 at 3.16 and 1 at 3.38 Å)", "Si1": "4 Pd at 2.45 Å, 2 Si at 2.90 Å and 4 Ca at 3.16 Å", "Si2": "3 Pd (2 at 2.45 and 1 at 2.66 Å), 4 Si (2 at 2.47 and 2 at 2.90 Å) and 4 Ca (2 at 3.24 and 2 at 3.27 Å) [1 more Si at 3.25 Å]", "Si3": "3 Pd (1 at 2.41 and 2 at 2.48 Å), 2 Si at 2.47 Å and 4 Ca (1 at 3.08, 2 at 3.13 and 1 at 3.16 Å)"}, "lowest_mixture_of_other_formulas": [{"formula": "CaPd2Si2", "space_group": "I4/mmm", "share_of_atoms": 0.667, "formation_energy_eV_per_atom": -0.815, "structure_is_from": "the Materials Project"}, {"formula": "Ca2PdSi3", "space_group": "P6/mmm", "share_of_atoms": 0.2, "formation_energy_eV_per_atom": -0.733, "structure_is_by_analogy": true}, {"formula": "Si", "share_of_atoms": 0.133}], "energy_above_that_mixture_meV_per_atom": 9}, "notes_on_the_results": {"notes": ["The relaxed crystal is itself among the listed phases, one from OQMD.", "No lower state came from starting with parallel spins."]}, "run_times": {"relaxation_and_ground_state": ["The learned potential PET-MAD, first guess at the structure, which DFT may not use (20 atoms): 12 s on 4 vCPUs (Intel Xeon).", "r²SCAN single point, 2 runs (20 atoms): 14 s (96 k-points, light settings) and 20 s (32 k-points, spin-polarised) on 4 vCPUs (AMD EPYC).", "r²SCAN single point, 3 runs (20 atoms): from 9 s (96 k-points, spin-polarised, light settings) to 17 s (288 k-points) on 16 vCPUs (AMD EPYC), summing to 38 s.", "r²SCAN relaxation, 2 runs (20 atoms): 15 s (144 k-points, 5 steps) and 25 s (288 k-points, 4 steps) on 16 vCPUs (AMD EPYC).", "r²SCAN single point with band energies (20 atoms, 144 k-points, bands at 139 k-points): 25 s on 16 vCPUs (AMD EPYC).", "Together these used 31 vCPU-minutes."]}}